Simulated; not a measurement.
{"formula": "CaCuMg14O16", "space_group": "Pmmm", "property": "band gap and magnetic moments under pressure", "method": {"name": "r²SCAN, from cells of slightly less and more volume with the shape and atoms relaxed, at 0 K", "program": "dft", "known_error": "In our tests of r²SCAN on nine mostly stiff crystals without moments, the gap's dE/d ln V was on average 1.0 eV from the measured one and its dE/dP 7 meV per GPa, though a soft crystal's error per GPa can be many times that, and those tests say nothing of a magnet's slopes."}, "notes": ["The remaining notes are on the crystal's structure and ground state.", "r²SCAN can choose the wrong magnetic order, or give one to a crystal that really has none."], "caution": "Some of these results are doubtful; see the notes after them.", "structure": {"cell": {"a": 4.269, "b": 8.41, "c": 8.581}, "sites": [["Ca", "1a", 0, 0, 0], ["Cu", "1e", 0, 0.5, 0], ["Mg", "1c", 0, 0, 0.5], ["Mg", "1g", 0, 0.5, 0.5], ["Mg", "2o", 0.5, 0.2577, 0], ["Mg", "2p", 0.5, 0.251, 0.5], ["Mg", "2s", 0.5, 0, 0.2563], ["Mg", "2t", 0.5, 0.5, 0.2515], ["Mg", "4u", 0, 0.2552, 0.2553], ["O", "1b", 0.5, 0, 0], ["O", "1d", 0.5, 0, 0.5], ["O", "1f", 0.5, 0.5, 0], ["O", "1h", 0.5, 0.5, 0.5], ["O", "2m", 0, 0.2682, 0], ["O", "2n", 0, 0.2501, 0.5], ["O", "2q", 0, 0, 0.2625], ["O", "2r", 0, 0.5, 0.2631], ["O", "4v", 0.5, 0.2501, 0.249]], "relaxed_in": "r²SCAN", "starting_structure": "a calculated one from the Materials Project"}, "values": {"gap_slope_with_pressure_meV_per_GPa": -4.1, "gap_slope_with_log_volume_eV": 0.66, "least_direct_gap_slope_with_log_volume_eV": null, "log_moment_slope_with_log_volume": null, "hydrostatic_bulk_modulus_GPa": 161}, "ground_state": {"method": "r²SCAN", "program": "dft", "energy_above_hull_meV_per_atom": 48, "band_gap_eV": 0.89, "magnetic_order": "antiferromagnetic"}, "notes_on_the_results": {"notes": ["With 2% less and more volume (steps of 0.02 in ln V), and the shape and atoms relaxed, in the same magnetic order, the pressure changes by +3.36 and −3.09 GPa, which is a bulk modulus of 161 GPa. Each 1% of volume changes a by 0.34%, b by 0.29% and c by 0.37%.", "The r²SCAN gap changes by −13 meV when squeezed and by +13 meV when stretched, so dE/d ln V is 0.66 eV and dE/dP is −4.1 meV per GPa.", "The least direct gap is given no slope, since the cell folds the bands of a smaller one.", "The moments are too weak for a slope, at 0.029 μB per atom. From the squeezed cell to the stretched one, the integral of the spin density's size is 0.029, 0.029 and 0.029 μB per atom.", "A slope of under 1 eV in the volume is within the method's error, so even its sign is unsure.", "The remaining notes are on the crystal's structure and ground state.", "Learned potentials relaxed some other structures of this formula and put them higher, and DFT didn't calculate them, so one may still be lower.", "Without a U, the gap in r²SCAN of a compound with moments on an open d shell can be several times too narrow."]}, "run_times": {"this_property": ["r²SCAN relaxation in a fixed cell, 6 runs (64 atoms, 81 k-points, spin-polarised): from 1.8 min (2 steps) to 2.7 min (3 steps) on 16 vCPUs (Intel Xeon), summing to 14 min.", "r²SCAN single point with band energies, 3 runs (64 atoms, 81 k-points, bands at 15 k-points, spin-polarised): 63 s to 2.3 min each on 16 vCPUs (Intel Xeon), summing to 4.4 min.", "Together these used 4.8 vCPU-hours."]}}